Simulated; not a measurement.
{"formula": "Ba2MnNpS5", "space_group": "Cmc2_1", "property": "refractive index and optical absorption", "method": {"name": "r²SCAN+rVV10 by independent particles, moved to HSE06's gap, without excitons, local fields, phonons or spin–orbit coupling", "program": "dft", "known_error": "We have no test on magnets, and in our tests on 54 other crystals with direct gaps over 1.2 eV, it missed the refractive index measured below the gap by 3% on average."}, "notes": ["In a magnet one shift for all transitions is crude, and those within an ion's own shell, which colour many such crystals, are missing. Its magnetic order, with its orbitals, has less symmetry than the given structure, and so adds to any difference between polarisations. Domains, or warmth, would average that part out. With Np, spin–orbit coupling could lower the edge by anything from almost nothing to about 1.2 eV, and no value from this spectrum is corrected for that. If p, d or f levels of Np form a band edge, spin–orbit coupling mixes them, which can brighten a weak or forbidden transition, though not one that parity forbids, and can shrink the spread between polarisations. r²SCAN+rVV10 misplaces the f levels of Np, so the transitions from or to them are unreliable.", "Spin–orbit coupling, which is left out, splits a partly filled f shell, and may change the gap and this spectrum markedly.", "The onsets share the error of HSE06's gap. We have no test on such magnets, and in our tests on four magnetic dioxides of actinides HSE06 missed the measured gap by 0.3 eV on average.", "The remaining notes are on the crystal's structure and ground state.", "A partly filled 5f shell has several states in r²SCAN, and a calculation can end in one that is up to 0.1 eV per atom above the lowest, with another gap and another ranking of the magnetic orders.", "The ground state's moments on neptunium are the spins alone, without the orbital moments that spin–orbit coupling brings. The real moments on neptunium, and their order, may be quite different, or they may vanish.", "r²SCAN puts the filled 5f levels of neptunium too high and the empty ones too low, so the real gap may be much wider than r²SCAN's.", "r²SCAN+rVV10 can choose the wrong magnetic order, or give one to a crystal that really has none."], "caution": "Some of these results are doubtful; see the notes after them.", "structure": {"cell": {"a": 4.161, "b": 17.703, "c": 12.775}, "sites": [["Ba", "4a", 0, 0.1093, 0], ["Ba", "4a", 0, 0.1263, 0.3678], ["Mn", "4a", 0, 0.4471, 0.2468], ["Np", "4a", 0, 0.2037, 0.6674], ["S", "4a", 0, 0.0515, 0.6517], ["S", "4a", 0, 0.2901, 0.0288], ["S", "4a", 0, 0.3122, 0.309], ["S", "4a", 0, 0.3512, 0.6812], ["S", "4a", 0, 0.4969, 0.9107]], "relaxed_in": "r²SCAN+rVV10", "starting_structure": "a calculated one from the Alexandria database"}, "values": {"refractive_index_at_long_wavelengths": 2.35, "electronic_permittivity": 5.53, "refractive_index_at_589_nm": 2.54, "refractive_index_at_589_nm_by_polarisation": {"along a": 2.55, "along b": 2.65, "along c": 2.42}, "birefringence_at_long_wavelengths": 0.149, "birefringence_at_589_nm": 0.24, "abbe_number": null, "onset_of_direct_absorption_at_1_per_μm_eV": 2.33, "onset_above_band_gap_eV": 0.12, "onset_of_direct_absorption_at_10_per_μm_eV": 3.39, "direct_absorption_at_589_nm_per_μm": 0, "efficiency_of_an_ideal_solar_cell_0.5_μm_thick_by_direct_absorption_percent": 15.3}, "ground_state": {"method": "r²SCAN+rVV10", "program": "dft", "energy_above_hull_meV_per_atom": 7, "magnetic_order": "antiferromagnetic"}, "notes_on_the_results": {"notes": ["Every transition is moved up by 1.10 eV, which makes the least direct gap 2.22 eV, as in HSE06. The band gap in HSE06 is 2.20 eV, and without phonons nothing is absorbed between the two.", "The transition across r²SCAN+rVV10's least direct gap is forbidden or nearly so: its Kane energy 2|p|²/m is under 0.01 eV. The first transition at that point whose mean Kane energy is 1 eV or more lies 2.68 eV higher.", "Some polarisation reaches 1 per μm at 2.27 eV, and at 2.46 eV all of them do, a spread of 0.19 eV. By axis, it is first reached at 2.40 eV along a, 2.34 eV along b and 2.27 eV along c.", "Up to 9 eV, the mean ε₂, smoothed by 0.1 eV, has peaks of 1.4 at 2.7 eV, 5.4 at 5.4 eV and 7.0 at 8.3 eV.", "The mean index rises by 0.2090 from 656 to 486 nm, for an Abbe number of 7.4, which doesn't count, since the crystal absorbs at or near those wavelengths.", "Sunlight (AM1.5G) offers 10.6 mA/cm² above the band gap of 2.20 eV, of which a film 500 nm thick on a mirror, with no reflection at its front, absorbs 8.8. With only the radiative loss of a perfect absorber with that gap, a film's efficiency would be 15.3%.", "The order of its spins splits polarisations that the given structure makes alike, so the spread of the onsets is unsure, and the birefringence may owe something to that order.", "The remaining notes are on the crystal's structure and ground state.", "In its magnetic order, a distortion shifts atoms by up to 0.01 Å, which is averaged out in the structure that is given."]}, "run_times": {"this_property": ["HSE06 single point with band energies, 2 runs (36 atoms, 6 k-points, bands at 7 k-points, spin-polarised): 21 to 35 min each on 32 vCPUs (Intel Xeon).", "PBEsol+U single point, with its SCF unconverged, 2 runs (36 atoms, 4 k-points, spin-polarised): 8.9 to 18 min each on 4 vCPUs (Intel Xeon).", "PBEsol+U single point (36 atoms, 4 k-points, spin-polarised): 4.0 min on 16 vCPUs (Intel Xeon).", "PBEsol+U single point (36 atoms, 4 k-points, spin-polarised): 90 s on 4 vCPUs (Intel Xeon).", "PBEsol+U search for the lowest filling of the orbitals (36 atoms, 4 k-points, spin-polarised, light settings): 89 s on 16 vCPUs (AMD EPYC).", "r²SCAN+rVV10 single point with independent-particle optics, with its SCF unconverged, 2 runs (36 atoms, 72 k-points, spin-polarised): 35 min (1 k-point for the optics, 162 empty bands) and 59 min (277 empty bands) on 16 vCPUs (Intel Xeon).", "r²SCAN+rVV10 single point with independent-particle optics (36 atoms, 72 k-points, 277 empty bands, k·p interpolation between the k-points, spin-polarised): 54 min on 16 vCPUs (AMD EPYC).", "r²SCAN+rVV10 single point with independent-particle optics (36 atoms, 72 k-points, 1 k-point for the optics, 162 empty bands, spin-polarised): 28 min on 32 vCPUs (Intel Xeon).", "Together these used 88 vCPU-hours."]}}